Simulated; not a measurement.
{"formula": "La2Be2SiO7", "space_group": "P-42_1m", "property": "spin–orbit splittings at the band edges", "method": {"name": "r²SCAN with spin–orbit coupling", "program": "dft", "known_error": "In our tests on 11 semiconductors with no atom heavier than tellurium, r²SCAN's split-off energies were typically 5% under the measured ones (in Carrier and Wei, arXiv:cond-mat/0403409), while its gaps are usually too narrow, and its spin splittings have had only one test against measurement (Sakano et al., arXiv:1205.3005)."}, "notes": ["The bands, and so the gap, were made self-consistent with spin–orbit coupling, with no atom moved.", "Coordinates of k are in the reciprocal axes of the conventional cell.", "The remaining notes are on the crystal's structure and ground state.", "The gap in r²SCAN is typically 20 to 30% too narrow, by our tests."], "values": {"r²SCAN_gap_without_the_coupling_eV": 5.33, "r²SCAN_gap_with_the_coupling_eV": 5.32, "valence_top_at": "Γ", "conduction_bottom_at": "near k = (0.42, 0.42, 0)", "valence_spin_splitting_meV": 0, "valence_spin_splitting_coefficient_α_eV_Å": "under 0.05", "conduction_spin_splitting_meV": 13}, "structure": {"cell": {"a": 7.569, "c": 4.941}, "sites": [["La", "4e", 0.162, 0.662, 0.4965], ["Be", "4e", 0.3658, 0.8658, 0.0333], ["Si", "2a", 0, 0, 0], ["O", "2c", 0, 0.5, 0.8367], ["O", "4e", 0.359, 0.859, 0.7137], ["O", "8f", 0.0754, 0.1645, 0.8164]], "relaxed_in": "r²SCAN", "starting_structure": "a guess, made by putting other elements into another crystal's structure, and relaxing or resizing it with learned potentials"}, "ground_state": {"method": "r²SCAN", "program": "dft", "energy_above_hull_meV_per_atom": 0, "magnetic_order": "none"}, "notes_on_the_results": {"notes": ["Without the coupling, neither edge is a threefold level that lies clear of the other bands, so no split-off energy is given.", "Spins at the valence edge: the band's two branches lie within 1 meV of each other. Near Γ they have no splitting that is linear in k, or one with a coefficient under 0.05 eV Å.", "Spins at the conduction edge: the band's two branches lie 13 meV apart. The edge lies 0.098 Å⁻¹ from M, where time reversal makes them meet, and 6.5 meV lower than the band there. At M the level is fourfold, or nearly, so no one linear coefficient describes it."]}, "run_times": {"this_property": ["r²SCAN+SOC single point with band energies (24 atoms, 45 k-points, with a search for the band edges over many further k-points): 56 s on 16 vCPUs (Intel Xeon)."]}}